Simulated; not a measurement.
{"material": "amorphous Al₇₂Hf₂₈ oxide", "family": "amorphous high-κ oxides", "design": {"base": "Al", "second": "Hf", "second_percent": 28, "third": null, "third_percent": 0, "fourth": null, "fourth_percent": 0, "nitrogen": 0}, "nominal_atomic_percent": {"Al": 27.27, "Hf": 10.61, "O": 62.12}, "method": "One cell of this glass, which learned potentials quenched from the melt and DFT then relaxed. One cell's values scatter about the glass's. Springs kept the hot anions from pairing. So fast a quench leaves more disorder than a real glass has, and the composition may really crystallise or unmix. VASP then calculated the cells in r²SCAN+rVV10 at one k-point, without spin. A cell counts as relaxed if no force is over 0.15 eV/Å. A learned potential proposes how the ions follow a strain or a field, and directions in which it slides are pinned. That can leave one cell's modulus a fifth too high. The moduli are Voigt's averages, an upper bound. Neighbours are counted within 1.32 times the cation's usual distance to its three nearest anions, and their means are over the cations. The mean bond length averages each kind of bond's median. The formation energy is from the elements' crystals and molecules, whose runs had their own cutoff and k-meshes, with no correction. The electrons' responses are plain r²SCAN's. The spectrum is of independent electrons on a finer mesh, with the empty bands raised by HSE06's shift. Tauc's line is fitted where α is 30,000 to 200,000 per cm, and no gap is given where it ends well below the cells' lowest transitions. The index is at 633 nm, from ε∞ in a finite field, with that spectrum's dispersion.", "check_against_measurements": {"summary": "Against measurements on dense films and bulk glasses of oxides and oxynitrides, this method's mean error, and its root-mean-square error in a change, were: density 1% low and 5% (45 cases); Young's modulus 18% low and 21% (29 cases); index 1% high and 3% (34 cases); dielectric constant κ 3% low and 37% (76 cases); Tauc gap 13% low and 23% (31 cases, and 1 with no value). Over amorphous materials of all sorts, they were 1% high and 2% for 50 bond lengths, and 1% high and 13% for 53 coordination numbers. No formation energy or thermal conductivity was compared.", "properties": {"density": {"bar": "met", "least_change_taken_as_resolved": "12%"}, "Young's modulus": {"bar": "missed, with an error in a change of 21% (23% among films), against a bar of 11% and 64% for predicting no change", "least_change_taken_as_resolved": "26%"}, "refractive index": {"bar": "missed, with an error in a change of 4.1% among films, against a bar of 3.5% and 19% for predicting no change", "least_change_taken_as_resolved": "7%"}, "dielectric constant κ": {"bar": "missed, with an error in a change of 37% (45% among films), against a bar of 15% and 90% for predicting no change", "least_change_taken_as_resolved": "57%"}, "Tauc gap": {"bar": "missed, with an error in a change of 23%, against a bar of 9% and 39% for predicting no change", "least_change_taken_as_resolved": "26%"}, "mean bond length": {"bar": "missed, with an error in a change of 2.7% among films, against a bar of 2% and 22% for predicting no change", "least_change_taken_as_resolved": "4%"}, "mean coordination number": {"bar": "missed, with an error in a change of 13% (15% among films), against a bar of 10% and 69% for predicting no change", "least_change_taken_as_resolved": "17%"}}}, "atoms_in_the_cell": {"Al": 28, "Hf": 11, "O": 64}, "density_g_per_cm3": 5.355, "youngs_modulus_gpa": 143.926, "mean_coordination": 5.026, "mean_bond_length_angstrom": 1.906, "formation_energy_ev_per_atom": -3.362, "static_dielectric_constant": 11.645, "refractive_index": 1.814, "tauc_gap_ev": 5.757, "bulk_modulus_gpa": 134.95, "shear_modulus_gpa": 54.425, "electronic_dielectric_constant": 3.226, "hse06_gap_between_levels_at_gamma_ev": 5.516, "failures": [], "structure_from_the_learned_potential": {"cubic_cell_side_angstrom": 10.517, "positions_angstrom": {"Al": [[4.627, 3.069, 0.592], [9.913, 2.062, 1.074], [5.209, 0.11, 1.278], [0.006, 1.147, 4.718], [7.605, 4.057, 0.751], [0.636, 4.606, 1.401], [0.137, 3.974, 9.116], [3.738, 1.828, 4.833], [7.955, 10.175, 0.618], [6.307, 9.075, 6.135], [9.585, 6.528, 7.549], [9.222, 4.0, 3.623], [8.412, 7.11, 1.486], [4.363, 6.354, 4.766], [0.476, 8.996, 6.22], [6.297, 2.388, 3.022], [3.388, 5.488, 1.862], [1.787, 4.472, 4.172], [9.553, 9.15, 8.75], [6.786, 7.427, 8.172], [3.808, 8.143, 6.526], [2.212, 9.815, 9.963], [3.526, 9.213, 3.415], [10.147, 3.708, 6.336], [5.81, 6.069, 10.329], [2.528, 10.517, 6.855], [4.343, 8.183, 0.416], [7.141, 5.242, 5.816]], "Hf": [[0.879, 7.049, 10.278], [8.385, 1.744, 8.691], [0.431, 9.471, 2.207], [7.763, 9.952, 3.642], [7.223, 1.942, 5.675], [2.383, 1.739, 2.261], [2.686, 2.475, 8.313], [5.419, 0.037, 8.683], [5.713, 3.762, 8.366], [2.181, 5.277, 7.379], [8.875, 7.125, 4.672]], "O": [[9.197, 0.505, 1.547], [6.685, 3.773, 6.579], [1.936, 8.625, 3.006], [0.571, 9.038, 9.6], [8.976, 3.457, 1.755], [4.234, 1.518, 1.448], [5.942, 5.722, 4.689], [3.236, 1.613, 6.491], [5.35, 2.375, 4.514], [7.271, 8.357, 4.758], [3.392, 6.4, 6.317], [4.588, 9.127, 1.978], [2.666, 8.033, 10.34], [4.607, 6.539, 1.171], [10.065, 7.783, 1.143], [9.939, 2.429, 9.815], [4.997, 4.509, 10.152], [1.826, 5.909, 1.196], [8.906, 2.297, 6.89], [0.88, 2.994, 7.502], [0.951, 2.838, 1.319], [8.776, 7.541, 8.84], [3.834, 3.998, 7.484], [9.616, 8.873, 3.729], [8.637, 6.184, 2.952], [8.862, 4.947, 5.163], [7.672, 8.77, 1.66], [6.506, 0.647, 2.535], [5.51, 7.63, 6.826], [7.929, 6.661, 6.643], [2.227, 0.473, 8.579], [10.376, 7.326, 6.001], [1.066, 0.138, 5.711], [4.18, 8.195, 4.702], [6.853, 9.353, 7.852], [10.296, 2.881, 4.738], [4.129, 9.951, 10.168], [2.523, 2.857, 4.035], [0.685, 0.803, 3.138], [1.162, 4.817, 5.772], [10.272, 5.136, 10.473], [6.446, 0.286, 10.506], [6.39, 5.694, 8.572], [1.737, 0.115, 0.975], [6.19, 3.304, 1.551], [4.49, 2.179, 9.387], [2.146, 8.748, 6.797], [0.88, 6.558, 8.301], [6.444, 0.09, 5.272], [7.686, 2.992, 3.942], [3.174, 5.572, 3.664], [9.689, 9.622, 7.136], [8.715, 10.444, 9.559], [7.425, 3.238, 9.664], [9.677, 4.751, 7.783], [0.374, 4.741, 3.132], [4.307, 9.847, 7.09], [5.725, 7.793, 9.782], [3.348, 3.747, 1.616], [3.416, 0.424, 3.791], [6.479, 1.576, 7.773], [1.948, 4.189, 9.276], [7.41, 5.836, 0.647], [8.794, 0.727, 4.713]]}}, "structure_relaxed_by_dft": {"cubic_cell_side_angstrom": 10.509, "positions_angstrom": {"Al": [[4.615, 3.072, 0.603], [9.897, 2.055, 1.062], [5.201, 0.114, 1.282], [0.005, 1.17, 4.713], [7.596, 4.048, 0.738], [0.693, 4.589, 1.366], [0.13, 3.975, 9.101], [3.74, 1.829, 4.837], [7.941, 10.154, 0.639], [6.245, 9.072, 6.12], [9.58, 6.522, 7.549], [9.21, 4.039, 3.592], [8.409, 7.085, 1.504], [4.361, 6.341, 4.768], [0.458, 9.025, 6.231], [6.302, 2.4, 3.022], [3.399, 5.493, 1.863], [1.777, 4.475, 4.157], [9.541, 9.151, 8.756], [6.781, 7.415, 8.142], [3.779, 8.115, 6.531], [2.206, 9.805, 9.953], [3.521, 9.203, 3.418], [10.129, 3.738, 6.3], [5.811, 6.072, 10.318], [2.533, 0.005, 6.843], [4.338, 8.182, 0.409], [7.138, 5.227, 5.816]], "Hf": [[0.872, 7.041, 10.266], [8.393, 1.718, 8.667], [0.43, 9.463, 2.207], [7.752, 9.94, 3.649], [7.226, 1.939, 5.665], [2.375, 1.735, 2.268], [2.696, 2.466, 8.33], [5.425, 0.015, 8.679], [5.715, 3.75, 8.367], [2.157, 5.228, 7.367], [8.852, 7.123, 4.685]], "O": [[9.199, 0.49, 1.549], [6.687, 3.764, 6.584], [1.935, 8.609, 3.009], [0.565, 9.032, 9.611], [8.955, 3.439, 1.736], [4.223, 1.519, 1.449], [5.944, 5.708, 4.685], [3.262, 1.608, 6.501], [5.353, 2.372, 4.508], [7.247, 8.348, 4.768], [3.37, 6.373, 6.307], [4.58, 9.122, 1.978], [2.668, 8.024, 10.308], [4.613, 6.541, 1.164], [10.05, 7.772, 1.15], [9.943, 2.418, 9.781], [4.997, 4.506, 10.15], [1.849, 5.92, 1.174], [8.923, 2.314, 6.877], [0.938, 3.072, 7.448], [0.948, 2.814, 1.304], [8.785, 7.538, 8.834], [3.836, 3.985, 7.49], [9.598, 8.859, 3.733], [8.643, 6.139, 2.964], [8.868, 4.947, 5.178], [7.664, 8.746, 1.681], [6.514, 0.658, 2.526], [5.481, 7.611, 6.832], [7.91, 6.653, 6.65], [2.221, 0.469, 8.569], [10.337, 7.361, 6.03], [1.068, 0.158, 5.709], [4.181, 8.184, 4.707], [6.849, 9.333, 7.831], [10.292, 2.902, 4.708], [4.117, 9.948, 10.158], [2.522, 2.858, 4.047], [0.686, 0.793, 3.141], [1.133, 4.866, 5.732], [10.274, 5.129, 10.465], [6.434, 0.261, 10.505], [6.387, 5.688, 8.571], [1.74, 0.11, 0.978], [6.18, 3.305, 1.547], [4.502, 2.171, 9.394], [2.13, 8.748, 6.796], [0.884, 6.531, 8.295], [6.43, 0.093, 5.263], [7.683, 3.02, 3.944], [3.176, 5.567, 3.658], [9.686, 9.689, 7.162], [8.696, 10.427, 9.575], [7.431, 3.213, 9.654], [9.66, 4.75, 7.775], [0.39, 4.733, 3.087], [4.313, 9.826, 7.07], [5.722, 7.798, 9.77], [3.321, 3.749, 1.615], [3.414, 0.419, 3.8], [6.486, 1.563, 7.772], [1.944, 4.156, 9.303], [7.408, 5.826, 0.646], [8.788, 0.738, 4.702]]}}, "run_times": ["melt and quench on the learned potential PET-MAD-S 1.6 (with VASP's single points, to correct its pressure), 6 runs (100 to 103 atoms): 3,039 to 7,478 s each on 4 vCPUs (AMD EPYC, Intel Xeon).", "r²SCAN+rVV10 relaxation in VASP, 6 runs (100 to 103 atoms): 182 to 415 s each on 16 vCPUs (AMD EPYC, Intel Xeon).", "r²SCAN response to a field in VASP, 4 runs (103 atoms): 553 to 1,153 s each on 16 vCPUs (AMD EPYC, Intel Xeon).", "r²SCAN+rVV10 force constants in VASP, 4 runs (103 atoms): 524 to 856 s each on 16 vCPUs (AMD EPYC, Intel Xeon).", "r²SCAN+rVV10 elastic constants in VASP, 6 runs (100 to 103 atoms): 425 to 1,101 s each on 16 vCPUs (AMD EPYC, Intel Xeon).", "HSE06 levels in VASP, 4 runs (103 atoms): 104 to 202 s each on 16 vCPUs (AMD EPYC, Intel Xeon).", "r²SCAN optical spectrum in VASP, 4 runs (103 atoms): 601 to 761 s each on 16 vCPUs (AMD EPYC)."]}